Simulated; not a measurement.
{"formula": "PdPt6Ge", "space_group": "Fmmm", "property": "optical response and colour of a metal", "method": {"name": "r²SCAN", "program": "dft", "known_error": "In our tests on 21 metals, its reflectance near 633 nm missed the measured one by 4 percentage points in the median, but by 19 to 28 in copper, TiN and AuAl₂, and in an earlier test by 38 in VN."}, "notes": ["The spectrum is that of independent particles, without local fields or spin–orbit coupling. The free electrons' damping isn't calculated, but taken as 0.1 eV. The transitions between bands are smeared by 0.1 eV, and their lifetimes, which would smooth peaks and dips, are left out.", "A reflectance is a flat surface's at normal incidence, and the colour is that of its mirror reflection in daylight. They and ε are means over polarisations. The film is free-standing and has that mean ε, and the sunlight is AM1.5G. The sphere is far smaller than the wavelength, and a value for a range is a mean over photon energy.", "The lowest plasmon is taken as the first energy at which ε₁ rises through zero with an ε₂ under 2, or under 5 if that zero is sharp."], "values": {"unscreened_plasma_energy_of_free_electrons_eV": 4.46, "least_unscreened_plasma_energy_over_polarisations_eV": 3.74, "polarisation_of_plasmon_and_onset": "along a", "lowest_plasmon_eV": null, "interband_onset_eV": null, "reflectance_percent": {"450 nm": 62, "550 nm": 67, "633 nm": 70, "650 nm": 71}, "permittivity_at_633_nm": {"ε1": -15, "ε2": 23}, "interband_ε2": {"0.5 eV": 132, "0.75 eV": 91, "1 eV": 63, "1.25 eV": 54, "1.5 eV": 38, "2 eV": 22, "3 eV": 13, "5 eV": 6.7}, "plasmonic_quality_−ε1/ε2_at_633_nm": 0.64, "colour_CIELAB": {"L*": 86, "a*": 0, "b*": 5, "C*": 5}, "sunlight_absorbed_by_an_opaque_piece_percent": 28, "daylight_through_a_10_nm_film_percent": 19, "width_of_hyperbolic_range_eV": 0.0, "absorption_of_a_small_sphere_in_water_um2_per_um3": {"400 to 700 nm": 14, "700 to 1350 nm": 2.7}, "mean_interband_ε2_from_800_to_2500_nm": 71}, "structure": {"cell": {"a": 5.488, "b": 7.474, "c": 11.875}, "sites": [["Pd", "4a", 0, 0, 0], ["Pt", "8i", 0, 0, 0.2462], ["Pt", "16j", 0.25, 0.25, 0.1219], ["Ge", "4b", 0, 0, 0.5]], "relaxed_in": "r²SCAN", "starting_structure": "a calculated one from the Alexandria database"}, "ground_state": {"method": "r²SCAN", "program": "dft", "energy_above_hull_meV_per_atom": 73, "magnetic_order": "none"}, "notes_on_the_results": {"notes": ["The free electrons' plasma energy is 4.46 eV (5.3 along a, 4.2 along b and 3.7 along c). The plasmon is given for light polarised along a, where the crystal conducts best. That polarisation's ε₁ first rises through zero at 6.33 eV, but with an ε₂ of 5.9 that is too damped to count as a plasmon. That polarisation has no plasmon up to 24 eV.", "For light polarised along a, the ε₂ of the transitions between bands is already over 1 at 0.3 eV, the lowest energy that is looked at, so no onset is given.", "The absorption of a small sphere of it in water has no strong, clear peak between 0.5 and 5 eV, but rises to 72 μm² per μm³ by 5 eV. The sphere's plasmon needs ε₁ near −3.5 and a small ε₂.", "From 5.77 eV to 6.83 eV, ε₁ is negative for one polarisation and positive for another, and that is the widest of several such stretches. But to count as hyperbolic it has to be larger in size than ε₂ in both, and no such range is 0.05 eV wide. Within that stretch it comes nearest at 6.72 eV, where ε is −0.08 + 6.2i along a, 0.45 + 6.5i along b and −0.22 + 5.7i along c."]}, "run_times": {"this_property": ["r²SCAN single point with independent-particle optics (8 atoms, 504 k-points, 145 bands, k·p interpolation between the k-points): 2.4 min on 4 vCPUs (AMD EPYC)."]}}